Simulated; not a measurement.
{"formula": "Sc4AlC2S", "space_group": "P-6m2", "property": "orbital make-up of the electronic states", "method": {"name": "r²SCAN, with Löwdin's projections of the states", "program": "our DFT code", "known_error": "In our tests on 61 crystals, our DFT code and VASP agreed within 0.05 eV on a centre and 1 point on a share nine times in ten, but another choice of orbitals often changes a share by 10 to 60% of itself, and typically moves a centre by 0.1 eV, or by 0.3 for an early metal's d and 0.7 for a metal's p."}, "notes": ["Our DFT code projects the states on free atoms' orbitals, made orthogonal by Löwdin's method, and our own script averages over energy, so counts and shares are approximate.", "A shell's centre is the mean energy of the middle 80% of its filled states, over all its element's atoms, and its marks are the means around their 10% and 90% points. Its count includes its share of the bonds, so a formally empty shell has one too.", "Energies are from the Fermi level, and states are counted down to −17 eV. A shell may have gaps between its marks, so its centre is a mean and needn't be a level. Weight in a distant band can pull a mark far out, and the centre too.", "Densities of states are of both spins, and are converged to about 5%, except beside narrow peaks and in dips. Those at the Fermi level are averaged over about 0.1 eV, so beside a steep edge they take in its tail.", "The rest of the states lies in shells that aren't named, such as most elements' outer s, or in no orbital, as between the atoms. Most metals' empty p shells aren't projected on, so their neighbours' counts and shares take in part of that weight.", "The d shell of Sc is wide enough to take in part of the neighbours' states, so its weight in the filled states and at the Fermi level can be too high."], "values": {"filled_shells": {"Sc 3d": {"electrons_per_atom": 1.7, "centre_eV": -2.32, "lower_mark_eV": null, "upper_mark_eV": -0.5}, "Al 3p": {"electrons_per_atom": 2.3, "centre_eV": -1.54, "lower_mark_eV": -5.0, "upper_mark_eV": -0.1}, "C 2p": {"electrons_per_atom": 3.5, "centre_eV": -1.74, "lower_mark_eV": -2.9, "upper_mark_eV": -0.9}, "S 3p": {"electrons_per_atom": 4.8, "centre_eV": -3.82, "lower_mark_eV": -5.3, "upper_mark_eV": -2.0}}, "states_at_the_fermi_level_per_eV_per_atom": 0.3, "mean_states_per_eV_per_atom_in_ranges_from_the_fermi_level": {"−1.5 to 0 eV": 0.61, "−0.3 to 0 eV": 0.48, "0 to 0.3 eV": 0.15, "0 to 1.5 eV": 0.32}, "shares_at_the_fermi_level_percent": {"Al 3p": 45, "Sc 3d": 44, "C 2p": 2, "the rest": 9}, "states_at_the_fermi_level_per_eV_per_atom_of_its_element": {"Sc 3d": 0.27, "Al 3p": 1.09, "C 2p": 0.024, "S 3p": 0.003}}, "structure": {"cell": {"a": 3.376, "c": 13.486}, "sites": [["Sc", "2g", 0, 0, 0.3684], ["Sc", "2h", "1/3", "2/3", 0.1864], ["Al", "1a", 0, 0, 0], ["C", "2i", "2/3", "1/3", 0.2763], ["S", "1d", "1/3", "2/3", 0.5]], "relaxed_in": "r²SCAN", "starting_structure": "a calculated one from the Open Quantum Materials Database"}, "ground_state": {"method": "r²SCAN", "program": "our DFT code", "energy_above_hull_meV_per_atom": 90, "magnetic_order": "none"}, "notes_on_the_results": {"notes": ["Part of Sc 3d lies far down, among the s bands, which pull its lower mark down to −7.6 eV, so that isn't given as a value.", "Within 1.5 eV of the Fermi level the density of states, per eV and atom and averaged over about 0.1 eV, is highest (1.16) at −1.10 eV. It stays above half of that from −1.83 to −0.93 eV, which reaches beyond those 1.5 eV. Within 1.5 eV of the Fermi level it is lowest (0.13) at +0.15 eV."]}, "run_times": {"this_property": ["Our DFT code, r²SCAN single point with density of states (8 atoms, 432 k-points, 2,420-point k-mesh for the density of states): 78 s on 4 vCPUs (Intel Xeon)."]}}